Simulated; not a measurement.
{"formula": "K2IrBr6", "space_group": "Fm-3m", "property": "magnetic moments under pressure", "method": {"name": "r²SCAN+rVV10, from cells of slightly less and more volume with the shape and atoms relaxed, at 0 K", "program": "The DFT code (and the DFT code for the ground state's spin–orbit coupling)", "known_error": "In our tests of r²SCAN on three strongly magnetic metals, the net moment's fall with pressure was within 12% of the measured one in two of them, but three times too small in YFe₂, and in 29 crystals whose d ln m/d ln V was 1 or more, another meta-GGA found no magnetic order in half, and typically differed by a factor of two in the rest."}, "notes": ["The values leave out spin–orbit coupling.", "The remaining notes are on the crystal's structure and ground state.", "Without a U, r²SCAN+rVV10 can turn an insulating oxide or halide with moments into a metal.", "The magnetic orders were compared without spin–orbit coupling, which is strong on Ir, and can change which is lowest.", "r²SCAN+rVV10 can give a metal moments that are too large, or that the real one lacks, and can choose the wrong order."], "caution": "The crystal's structure or ground state is in some doubt; see the notes after the results.", "structure": {"cell": {"a": 10.167}, "sites": [["K", "8c", 0.25, 0.25, 0.25], ["Ir", "4a", 0, 0, 0], ["Br", "24e", 0.2432, 0, 0]], "relaxed_in": "r²SCAN+rVV10", "starting_structure": "a calculated one from the Materials Cloud three-dimensional crystals database, as copied in the data set Massive Atomic Diversity"}, "values": {"log_moment_slope_with_log_volume": null, "hydrostatic_bulk_modulus_GPa": 21.1}, "ground_state": {"method": "r²SCAN+rVV10", "program": "The DFT code, and the DFT code for spin–orbit coupling, in r²SCAN's locally collinear form", "energy_above_hull_meV_per_atom": 8, "magnetic_order": "ferromagnetic"}, "notes_on_the_results": {"notes": ["With 2% less and more volume (steps of 0.02 in ln V), and the shape and atoms relaxed, in the same magnetic order, the pressure changes by +0.45 and −0.39 GPa, which is a bulk modulus of 21.1 GPa.", "The remaining notes are on the crystal's structure and ground state.", "The crystal lies 8 meV per atom above another structure of this formula, one built by analogy with a form of K₂SnBr₆, in space group P4/mnc.", "The Ir ions lie on a symmetry axis and, by a rough count from the net moment, may have their d level partly filled. Uniform strains that split it led to no clearly lower state, but no run started from a Jahn–Teller distortion that alternates from ion to ion. So r²SCAN+rVV10 could have missed a gap that needs such a distortion, or an order of the orbitals or charges.", "Spin–orbit coupling takes the ground state's density of states at the Fermi level from 0.52 to 0.13 per eV per atom. So large a change may come from a sharp peak, and is then unreliable. The states vary steeply with energy near the Fermi level, so their average can be far from the density at that level itself.", "Spin–orbit coupling takes the ground state's largest spin moment from 0.52 to 0.13 μB.", "With spin–orbit coupling, Ir's spin density can point many ways within each atom, and r²SCAN has no unique form for that. The run with it takes the locally collinear form, which follows the spin's direction at each point. The gap and Ir's spin can depend strongly on that choice, and on the code. The projected form, which is the DFT code's default and takes only the spin along one axis, tends to give narrower gaps, and the multicollinear form wider ones. None is known to be the most accurate."]}, "run_times": {"this_property": ["r²SCAN+rVV10 relaxation in a fixed cell, 3 runs (9 atoms, 7×7×7 k-mesh, spin-polarised): from 11 s (2 steps) to 14 s (3 steps) on 16 vCPUs (AMD EPYC), summing to 37 s."]}}